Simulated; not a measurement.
{"formula": "Fe4AlGe", "space_group": "Pmc2_1", "property": "electric field gradients and quadrupole couplings", "method": {"name": "r²SCAN", "program": "dft", "known_error": "In our tests on 74 crystals, none a known magnet or with a U, 83 quadrupole couplings lay typically 10% from the measured ones, but small ones can be far off, and in four salts with nearly degenerate d orbitals Fe's Mössbauer splittings were mostly 1.6 to 3 times too large."}, "notes": ["The gradients are for atoms at rest. Vzz is the tensor's principal value of largest size. A coupling is the size of eQVzz/h, for the isotope's tabulated quadrupole moment Q (Stone, IAEA, INDC(NDS)-0833, 2021). A site's number counts its element's sites in the structure's order.", "The gradients are those of the magnetic state, whose order, uneven filling of the orbitals or slight distortion can give a site a gradient or an asymmetry that the structure's symmetry forbids. Where it makes a site's atoms differ, the largest is given. An NQR line leaves out the hyperfine field of that order, which would split it.", "The remaining notes are on the crystal's structure and ground state.", "r²SCAN puts the magnetic metals Cr, Fe and Co too low in energy beside many of their compounds, so one that has been made can seem unstable, most of all where that element is among its competing phases.", "r²SCAN can give a metal moments that are too large, or that the real one lacks, and can choose the wrong order."], "caution": "Some of these results are doubtful; see the notes after them.", "structure": {"cell": {"a": 4.053, "b": 7.29, "c": 5.039}, "sites": [["Fe", "2a", 0, 0.0151, 0], ["Fe", "2a", 0, 0.341, 0.1414], ["Fe", "2b", 0.5, 0.1519, 0.7954], ["Fe", "2b", 0.5, 0.4815, 0.9372], ["Al", "2a", 0, 0.3265, 0.6511], ["Ge", "2b", 0.5, 0.1825, 0.2925]], "relaxed_in": "r²SCAN", "starting_structure": "a guess, made by putting other elements into another crystal's structure, and relaxing or resizing it with learned potentials"}, "values": {"sites": {"Fe1": {"Vzz_1e21_V_per_m2": -5.01, "asymmetry": 0.18}, "Fe2": {"Vzz_1e21_V_per_m2": 1.69, "asymmetry": 0.79}, "Fe3": {"Vzz_1e21_V_per_m2": 4.25, "asymmetry": 0.69}, "Fe4": {"Vzz_1e21_V_per_m2": 3.3, "asymmetry": 0.81}, "Al": {"Vzz_1e21_V_per_m2": -1.35, "asymmetry": 0.18, "Vzz_axis": "at 27° to its shortest bond (to Fe)", "isotope": "27Al", "quadrupole_coupling_size_MHz": 4.79, "highest_NQR_line_MHz": 1.43}, "Ge": {"Vzz_1e21_V_per_m2": -3.27, "asymmetry": 0.28, "isotope": "73Ge", "quadrupole_coupling_size_MHz": 15.5, "highest_NQR_line_MHz": 2.56}}}, "ground_state": {"method": "r²SCAN", "program": "dft", "energy_above_hull_meV_per_atom": 49, "magnetic_order": "ferromagnetic"}, "notes_on_the_results": {"notes": ["By Löwdin's projections, Al's p orbital along the axis of Vzz holds 0.98 electrons, and the two across it 0.87 each on average. These counts move charge from anions to cations, so they compare only between sites with like neighbours, and to about 0.03 electron. In our tests an imbalance of under 0.2 electron followed the gradient poorly.", "At Fe1, Fe2, Fe3, Fe4 and Ge, a coarser mesh of k-points may change the gradient by up to a quarter, or by 0.04 × 10²¹ V/m² where it is small.", "Where the asymmetry is near 1, Vzz's sign and axis say little."]}, "run_times": {"this_property": ["r²SCAN single point with electric field gradients, 2 runs (12 atoms, spin-polarised): 99 s (630 k-points) and 2.8 min (1,188 k-points) on 16 vCPUs (AMD EPYC).", "r²SCAN single point (12 atoms, 630 k-points, spin-polarised): 1.9 min on 16 vCPUs (AMD EPYC).", "Together these used 1.7 vCPU-hours."]}}